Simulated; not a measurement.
{"material": "amorphous GeO₂", "defect": "La in place of Ge", "method": "These results are calculated by density functional theory, in the hybrid HSE06 unless a key names another functional. The film is modelled by 6 periodic cells, with no surface, which were chosen from 11 for a low energy and a wide gap. First the learned potential PET-MAD-S 1.6 quenched them from the melt at about 60 K/ps, with springs to keep hot anions from pairing. r²SCAN then aged each by keeping whichever of over 100 local disturbances lowered it, and r²SCAN+rVV10 relaxed it to zero stress. Plain r²SCAN then relaxed its atoms once more. Each site is a random Ge atom of a cell. The film only relaxes about the defect, and isn't melted or annealed with it, so an impurity that was there during growth may be bonded otherwise. Our plane-wave PAW DFT code relaxed each charge at fixed volume and spin, first in r²SCAN (500 eV) from distorted starts and from the neighbouring charges' structures, and then in HSE06 (450 eV) from the best of those, at the k-point (¼, ¼, ¼), with Γ too for the band edges. Spin–orbit coupling and zero-point motion are left out. Charged cells have Kumagai and Oba's correction, and vertical levels that of Gake et al., both in our own code, with the film's dielectric constants from perturbation theory in r²SCAN, at Γ in one to three of its cells.", "known_error": "In our tests, mostly on vacancies, H and main-group guests in oxides and nitrides, a site's thermodynamic level in HSE06 moved by 0.05 eV in VASP at the same structures (root mean square), by 0.2 in a cell four times as large, and by 0.2 with 60% more starts, which moved a mean of six sites by 0.1. Most hardly moved, and a few by 1 eV or more. Those starts moved HSE06's vertical levels by 0.4 eV, and formation energies in both HSE06 and r²SCAN by 0.2, apart from two sites in Si₃N₄. Where we compared them, HSE06's gaps of such cells lay from about 1.5 eV under measured ones (SiO₂ and AlN) to about 1 over (Nb₂O₅), so whether a level near an edge is in a real film's gap isn't settled.", "check_against_measurements": "In HSE06, eleven vertical levels in amorphous oxides were 0.9 eV from measured absorption, photoemission and detrapping energies (root mean square), which misses our bar of 0.6, though an absorption also has the attraction that these leave out. The error in a change was 1.2 eV, against 2.1 for predicting none. HSE06's thermodynamic levels in two silicate glasses failed against redox potentials in melts: under 80% of pairs were in order, and changes were worse than predicting none. A melt compensates each charge and these cells don't, and the errors follow the defect's charge, by about 1 eV for each unit.", "definitions": "A level is the Fermi level at which two relaxed charges are equal in energy, whatever barrier lies between them. A vertical level keeps the atoms of its first charge, and has no attraction between electron and hole. Each method's edges are its own highest filled and lowest empty levels of the same cell with nothing added. They can be tail states, and they and the film's own traps can lie on the miscoordinated atoms that a fast quench leaves. U is the level at which a charge gains an electron less that at which it loses one. It is given only at sites where every carrier is on or beside the defect, and the spin on the La changes in both steps with no bond between anions made or broken, so its mean needn't be the difference of the mean levels. A carrier counts as spread if under about half of it lies in a sphere of 15 atoms' volume. So small a cell can't hold a shallow, hydrogen-like state. A state with no unpaired electron is spin-restricted. Each method has its own state of each charge, which is the lowest that it found, except that one with a spread carrier has to be 0.7 eV lower to count, and one with a carrier trapped elsewhere 0.5 eV. Charges that weren't tried can be lower, as the film itself can trap further carriers. A bond is any contact within 0.45 Å of the covalent radii's sum that no third atom bridges at over 80°. Formation energies have the Fermi level at the method's own valence edge, and exchange atoms with double hcp La and Ge. They leave out what the glass itself gained, where undoing the defect shows a gain. If the La held all the change, its formal valence would be the charge plus 4. An atom's spin or share is that in its Voronoi cell.", "charges_tried": ["0", "−1"], "site": "4 of 6", "place_angstrom": [8.82, 8.25, 9.52], "bonds_of_the_Ge_that_was_there_in_r2scan": "O at 1.73, O at 1.74, O at 1.75, O at 1.76 Å", "the_host_cells_atoms_by_number_of_bonds_in_r2scan": {"Ge": {"4": 35, "5": 1}, "O": {"2": 71, "3": 1}}, "structure_before_relaxing_made_from_the_r2scan_host": {"lattice_angstrom": [[11.869, 0.055, -0.05], [0.055, 12.059, -0.165], [-0.05, -0.165, 12.231]], "positions_angstrom": {"Ge1": [2.55, 2.88, 2.69], "Ge2": [0.16, 8.13, 9.55], "Ge3": [2.22, 9.86, 6.77], "Ge4": [2.23, 8.12, 4.3], "Ge5": [9.19, 2.96, 6.04], "Ge6": [11.21, 7.44, 3.66], "Ge7": [11.16, 3.97, 8.07], "Ge8": [5.9, 1.23, 11.0], "Ge9": [4.68, 5.85, 8.45], "Ge10": [6.89, 10.37, 10.67], "Ge11": [6.5, 4.24, 6.69], "Ge12": [1.86, 4.73, -0.04], "Ge13": [11.54, 9.73, 1.49], "Ge14": [11.7, 7.22, 0.14], "Ge15": [7.9, 3.45, 0.23], "Ge16": [6.11, 8.48, 0.77], "Ge17": [5.13, 2.55, 4.39], "Ge18": [2.1, 11.96, 1.6], "Ge19": [2.7, 9.53, 9.87], "Ge20": [6.92, 7.27, 6.94], "Ge21": [1.34, 5.29, 4.46], "Ge22": [8.05, 2.07, 3.3], "Ge23": [4.08, 11.91, 5.46], "Ge24": [1.48, 6.04, 7.77], "Ge25": [4.33, 10.14, 2.8], "Ge26": [8.66, 8.74, 4.87], "Ge27": [9.0, 0.45, 7.82], "Ge28": [9.6, 11.22, 3.54], "Ge29": [2.97, 0.39, 11.22], "Ge30": [4.07, 6.73, 11.26], "Ge31": [6.05, 11.85, 8.08], "Ge32": [10.84, 10.35, 6.32], "Ge33": [8.56, 6.64, -0.04], "Ge34": [0.94, 2.29, 9.94], "Ge35": [9.85, 2.2, 10.27], "O36": [4.37, 1.22, 11.84], "O37": [3.28, 5.21, 11.53], "O38": [9.49, 7.68, 3.72], "O39": [2.87, 8.48, 5.87], "O40": [5.21, 7.05, 7.27], "O41": [9.08, 0.69, 3.06], "O42": [11.48, 9.03, -0.09], "O43": [8.48, 9.67, 10.5], "O44": [2.34, 1.27, 9.86], "O45": [1.59, 5.37, 6.18], "O46": [4.82, 11.51, 6.96], "O47": [8.25, 10.3, 4.19], "O48": [10.06, 11.11, 7.69], "O49": [2.01, 1.22, 2.9], "O50": [0.86, 10.82, 2.06], "O51": [10.17, 6.46, 0.57], "O52": [7.54, 5.65, 6.63], "O53": [7.71, 5.16, 0.26], "O54": [5.86, 9.32, 11.59], "O55": [7.14, 8.13, 5.43], "O56": [6.97, 11.96, 11.39], "O57": [2.97, 5.57, 8.55], "O58": [11.41, 1.43, 10.43], "O59": [11.81, 8.03, 2.08], "O60": [10.42, 8.44, 8.9], "O61": [5.25, 6.39, 10.01], "O62": [7.65, 2.96, 6.9], "O63": [6.16, 10.44, 9.09], "O64": [4.88, 11.04, 4.17], "O65": [0.99, 5.97, 0.82], "O66": [6.55, 1.58, 4.04], "O67": [5.6, 1.16, 9.27], "O68": [3.53, 10.83, 10.68], "O69": [0.2, 6.82, 10.7], "O70": [10.42, 4.11, 6.49], "O71": [7.63, 2.86, 1.83], "O72": [0.49, 8.37, 4.62], "O73": [2.22, 3.44, 1.09], "O74": [8.57, 6.8, 10.47], "O75": [0.52, 10.03, 7.06], "O76": [4.27, 3.02, 2.95], "O77": [3.05, 8.03, 10.7], "O78": [5.58, 4.02, 5.22], "O79": [4.06, 1.57, 5.38], "O80": [1.22, 7.71, 8.17], "O81": [4.9, 7.24, 0.55], "O82": [5.77, 9.34, 2.24], "O83": [9.91, 8.88, 6.08], "O84": [9.36, 2.65, 11.87], "O85": [0.59, 2.75, 8.27], "O86": [3.69, 11.22, 1.59], "O87": [1.74, 0.5, 0.17], "O88": [1.66, 3.67, 3.96], "O89": [2.48, 11.26, 5.71], "O90": [5.43, 4.32, 8.06], "O91": [10.85, 11.23, 4.78], "O92": [9.81, 1.43, 6.62], "O93": [7.74, 8.15, 8.17], "O94": [8.78, 1.07, 9.45], "O95": [2.99, 9.04, 3.05], "O96": [2.46, 6.46, 3.79], "O97": [8.94, 3.17, 4.34], "O98": [7.73, 7.87, 0.89], "O99": [10.05, 10.32, 2.1], "O100": [0.96, 9.63, 10.01], "O101": [9.92, 3.64, 9.26], "O102": [11.85, 5.51, 8.38], "O103": [7.47, 12.08, 7.09], "O104": [0.98, 3.76, 10.89], "O105": [3.17, 9.77, 8.22], "O106": [11.57, 5.76, 3.92], "O107": [6.6, 2.77, 11.36], "La108": [8.82, 8.25, 9.52]}}, "gap_in_hse06_ev": 5.14, "gap_in_r2scan_ev": 3.87, "levels": [{"charges": "0/−1", "above_valence_edge_in_hse06_ev": 1.96, "below_conduction_edge_in_hse06_ev": 3.18, "above_valence_edge_in_r2scan_ev": 1.22, "notes_on_hse06": ["Here the spin changes on the atoms beside the La, and hardly on the La itself."]}], "vertical_levels": [{"from_charge": "0", "to_charge": "−1", "above_valence_edge_in_hse06_ev": 4.15, "below_conduction_edge_in_hse06_ev": 0.99}, {"from_charge": "−1", "to_charge": "0", "above_valence_edge_in_hse06_ev": 0.53, "below_conduction_edge_in_hse06_ev": 4.61}], "states_in_hse06": [{"charge": "0", "unpaired_electrons": 1, "carriers": "on or beside the defect", "lowest_of_the_charges_tried_at_fermi_levels": "below 1.96 eV", "formation_energy_in_r2scan_ev": -2.59, "bonds_of_the_added_La": "O at 2.16, O at 2.42, O at 2.43, O at 2.46, O at 2.67, O at 2.71, O at 2.74, O at 3.08 Å", "atoms_with_most_spin": [{"atom": "O74", "spin": 0.56, "from_the_added_atom_angstrom": 2.4, "bonds": "Ge at 1.76, La at 2.43 Å"}, {"atom": "O43", "spin": 0.45, "from_the_added_atom_angstrom": 2.5, "bonds": "Ge at 1.74, La at 2.46 Å"}], "other_minima": [{"uncorrected_energy_over_this_in_hse06_ev": 0.31, "unpaired_electrons": 1}], "unpaired_electrons_tried_in_either_method": [1], "starts": {"HSE06": 4, "r²SCAN": 9}, "largest_force_ev_per_angstrom": 0.027, "relaxed_positions_of_atoms_that_moved_over_0.15_angstrom": {"Ge1": [2.57, 3.14, 2.68], "Ge2": [0.16, 8.33, 9.01], "Ge3": [2.16, 10.15, 6.76], "Ge4": [1.9, 8.3, 4.41], "Ge5": [9.33, 2.83, 6.07], "Ge8": [6.01, 1.27, 11.15], "Ge9": [4.51, 5.59, 8.07], "Ge10": [7.09, 10.44, 11.03], "Ge11": [6.6, 4.18, 6.55], "Ge12": [1.8, 4.91, -0.19], "Ge13": [11.67, 9.8, 1.58], "Ge14": [11.5, 7.56, -0.36], "Ge15": [8.08, 3.52, 0.22], "Ge16": [5.87, 8.47, 0.81], "Ge17": [5.26, 2.48, 4.23], "Ge18": [1.98, 12.21, 1.64], "Ge20": [6.39, 7.16, 6.35], "Ge21": [1.26, 5.42, 4.41], "Ge22": [8.23, 2.01, 3.23], "Ge23": [4.28, 11.91, 5.58], "Ge24": [1.42, 5.89, 7.72], "Ge25": [4.02, 10.19, 2.92], "Ge26": [8.3, 8.61, 4.54], "Ge27": [9.1, 0.33, 7.83], "Ge28": [9.5, 11.04, 3.46], "Ge30": [3.99, 6.76, 10.92], "Ge31": [6.22, 11.82, 8.21], "Ge32": [10.69, 9.86, 6.37], "Ge33": [8.39, 6.93, 0.05], "Ge35": [9.95, 2.06, 10.28], "O37": [3.15, 5.26, 11.17], "O38": [9.37, 7.58, 3.58], "O39": [2.71, 8.74, 5.87], "O40": [4.76, 6.54, 6.6], "O42": [11.91, 9.25, -0.04], "O43": [8.58, 9.54, 10.98], "O44": [2.49, 1.33, 9.87], "O45": [0.98, 5.58, 6.1], "O46": [5.01, 11.41, 7.07], "O47": [8.01, 10.17, 3.81], "O48": [9.82, 10.79, 7.69], "O49": [1.77, 1.6, 2.75], "O50": [0.66, 11.19, 2.06], "O51": [10.07, 7.06, 0.49], "O52": [7.42, 5.72, 6.47], "O53": [8.02, 5.23, 0.05], "O54": [5.84, 9.6, 11.87], "O55": [6.76, 7.84, 4.77], "O56": [7.13, 12.08, 11.61], "O57": [2.87, 5.04, 8.15], "O58": [11.51, 1.31, 10.37], "O59": [11.99, 8.22, 2.3], "O60": [10.82, 8.48, 7.73], "O61": [4.96, 6.49, 9.49], "O63": [6.75, 10.5, 9.27], "O64": [4.84, 10.88, 4.29], "O65": [0.84, 6.33, 0.1], "O66": [6.64, 1.53, 3.77], "O67": [5.67, 1.05, 9.45], "O69": [-0.78, 7.46, 10.21], "O71": [7.97, 3.08, 1.89], "O72": [0.16, 8.25, 4.9], "O73": [2.22, 4.17, 1.33], "O74": [7.95, 7.41, 10.69], "O75": [0.46, 10.3, 6.9], "O78": [5.78, 3.94, 5.02], "O79": [4.37, 1.54, 5.4], "O80": [1.56, 7.54, 8.28], "O81": [4.97, 7.14, 0.13], "O82": [5.14, 9.04, 2.26], "O83": [9.21, 8.82, 6.02], "O86": [3.56, 11.47, 1.82], "O87": [1.8, 0.69, 0.16], "O88": [1.94, 3.87, 4.12], "O89": [2.6, 11.59, 5.88], "O90": [5.5, 4.17, 7.91], "O91": [10.57, 10.86, 4.84], "O92": [9.98, 1.34, 6.73], "O93": [6.8, 8.24, 7.59], "O94": [8.92, 0.9, 9.49], "O95": [2.48, 9.41, 3.21], "O96": [2.35, 6.69, 3.91], "O97": [9.13, 2.98, 4.37], "O98": [7.43, 7.81, 1.21], "O100": [0.88, 9.72, 9.77], "O102": [11.88, 5.45, 8.56], "O104": [0.93, 3.58, 11.06], "O105": [3.11, 9.95, 8.21], "O106": [11.57, 5.76, 3.6], "O107": [6.67, 2.83, 11.49], "La108": [8.62, 8.63, 8.69]}}, {"charge": "−1", "unpaired_electrons": 0, "lowest_of_the_charges_tried_at_fermi_levels": "above 1.96 eV", "formation_energy_in_r2scan_ev": -1.37, "correction_included_in_hse06_ev": 0.11, "bonds_of_the_added_La": "O at 2.23, O at 2.27, O at 2.28, O at 2.43, O at 2.99, O at 3.12 Å", "unpaired_electrons_tried_in_either_method": [0], "starts": {"HSE06": 1, "r²SCAN": 7}, "largest_force_ev_per_angstrom": 0.018, "relaxed_positions_of_atoms_that_moved_over_0.15_angstrom": {"Ge1": [2.61, 3.03, 2.65], "Ge2": [0.18, 8.33, 9.1], "Ge4": [2.03, 8.15, 4.37], "Ge5": [9.24, 2.81, 6.05], "Ge8": [5.93, 1.44, 11.11], "Ge9": [4.5, 5.58, 8.17], "Ge10": [7.08, 10.62, 10.97], "Ge12": [1.89, 4.89, -0.18], "Ge13": [11.69, 9.73, 1.64], "Ge14": [11.56, 7.48, -0.26], "Ge15": [7.99, 3.45, 0.34], "Ge17": [5.19, 2.44, 4.26], "Ge20": [6.42, 7.14, 6.49], "Ge22": [8.13, 1.86, 3.32], "Ge24": [1.41, 5.89, 7.75], "Ge25": [4.14, 10.1, 2.94], "Ge26": [8.36, 8.48, 4.63], "Ge28": [9.54, 10.93, 3.61], "Ge30": [4.11, 6.76, 11.0], "Ge31": [6.1, 11.95, 8.23], "Ge32": [10.63, 9.8, 6.55], "Ge33": [8.47, 6.69, 0.1], "O37": [3.33, 5.24, 11.34], "O38": [9.44, 7.48, 3.65], "O39": [2.79, 8.64, 5.84], "O40": [4.77, 6.53, 6.71], "O41": [9.18, 0.5, 3.28], "O42": [11.88, 9.2, 0.01], "O43": [8.56, 9.84, 10.77], "O45": [1.17, 5.39, 6.13], "O46": [4.82, 11.69, 7.13], "O47": [8.06, 10.05, 3.92], "O48": [9.81, 10.83, 7.75], "O49": [1.87, 1.46, 2.74], "O50": [0.77, 11.06, 2.15], "O51": [10.16, 6.87, 0.56], "O52": [7.38, 5.64, 6.58], "O53": [8.06, 5.11, 0.76], "O54": [5.95, 9.71, 11.95], "O55": [6.81, 7.74, 4.88], "O56": [7.04, 12.27, 11.58], "O57": [2.84, 5.11, 8.35], "O59": [12.01, 8.13, 2.31], "O60": [10.73, 8.5, 7.95], "O61": [5.05, 6.44, 9.58], "O63": [6.36, 10.63, 9.33], "O64": [4.82, 10.85, 4.36], "O65": [1.0, 6.34, 0.16], "O66": [6.57, 1.42, 3.98], "O67": [5.68, 1.29, 9.38], "O69": [-0.66, 7.36, 10.3], "O71": [7.75, 2.55, 1.8], "O72": [0.31, 8.07, 4.9], "O73": [2.17, 3.99, 1.28], "O74": [8.14, 6.72, 10.67], "O76": [4.35, 2.92, 2.8], "O78": [5.69, 3.89, 5.09], "O80": [1.51, 7.55, 8.24], "O81": [5.09, 7.23, 0.19], "O82": [5.38, 9.07, 2.32], "O83": [9.28, 8.66, 6.09], "O86": [3.64, 11.35, 1.81], "O88": [1.95, 3.74, 4.09], "O89": [2.48, 11.45, 5.83], "O90": [5.4, 4.1, 7.95], "O91": [10.63, 10.72, 4.96], "O93": [6.84, 8.21, 7.73], "O95": [2.65, 9.21, 3.14], "O97": [8.97, 3.0, 4.34], "O98": [7.62, 7.85, 1.13], "O100": [0.97, 9.69, 9.85], "O106": [11.63, 5.65, 3.63], "O107": [6.58, 2.99, 11.51], "La108": [8.59, 8.29, 9.09]}}]}